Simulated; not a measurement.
{"formula": "SrPdTeO6", "space_group": "P312", "property": "Seebeck coefficient against doping and temperature", "of": {"carriers": "electrons"}, "method": {"name": "Boltzmann equation at a constant relaxation time, on HSE06's bands with spin–orbit coupling, as our own script fitted them to its levels and r²SCAN's", "program": "The DFT code and BoltzTraP2 26.3.1", "known_error": "In our only tests with gaps over 1 eV in r²SCAN, on three oxides and TiCoSb, whose gaps reach 2.2 eV, it fell short of all 14 measured coefficients, typically by a third."}, "notes": ["BoltzTraP2 interpolated the bands from 62 k-points that symmetry leaves distinct, and misses further points near the edges by about 2 meV.", "Each mass is that of one parabolic band with as many electrons and the same conductivity or Seebeck coefficient.", "The values without an axis are for grains of all orientations side by side.", "While one sign of carrier conducts, the coefficient depends on how the relaxation time changes with energy, and not on its length. The second set of values has scattering in proportion to the density of states, which in doped crystals missed measurements by more, nearly always falling short, and sometimes had the wrong sign.", "Doping only moves the Fermi level in the static crystal's bands, which is crude at 10²¹ per cm³. Phonon drag and polarons are left out, and whether the crystal can be so doped or so heated isn't calculated.", "The remaining notes are on the crystal's structure and ground state.", "In our tests on compounds of Rh, Ir, Pd, Pt or Au with oxygen or a halogen, the gap in r²SCAN was typically 30 to 50% narrower than HSE06's, which may itself be too wide."], "caution": "Some of these results are doubtful; see the notes after them.", "structure": {"cell": {"a": 5.193, "c": 5.425}, "sites": [["Sr", "1a", 0, 0, 0], ["Pd", "1d", "1/3", "2/3", 0.5], ["Te", "1f", "2/3", "1/3", 0.5], ["O", "6l", 0.3756, 0.0094, 0.7004]], "relaxed_in": "r²SCAN", "starting_structure": "a calculated one, made by putting other elements into a structure from the Materials Project or the Crystallography Open Database and relaxing it with the learned potential PET-OMat"}, "values": {"net_doping_per_cm3": [1e+18, 1e+19, 1e+20, 1e+21], "seebeck_coefficient_microvolt_per_K": {"300 K": [-682, -484, -290, -124], "600 K": [-772, -574, -376, -185], "900 K": [-806, -608, -410, -212]}, "seebeck_coefficient_with_scattering_by_density_of_states_microvolt_per_K": {"300 K": [-600, -403, -214, -68], "600 K": [-713, -514, -319, -143], "900 K": [-772, -573, -376, -188]}, "seebeck_coefficient_by_axis_microvolt_per_K": {"a": {"300 K": [-684, -486, -292, -127], "600 K": [-775, -577, -379, -188], "900 K": [-810, -611, -413, -216]}, "c": {"300 K": [-671, -473, -278, -108], "600 K": [-752, -554, -356, -164], "900 K": [-784, -585, -387, -189]}}, "conductivity_over_relaxation_time_1e18_per_ohm_m_s": {"300 K": [0.011, 0.11, 1.0, 9.3], "600 K": [0.0085, 0.085, 0.84, 7.8], "900 K": [0.0071, 0.071, 0.7, 6.6]}, "conductivity_over_relaxation_time_by_axis_1e18_per_ohm_m_s": {"a": {"300 K": [0.013, 0.13, 1.3, 12], "600 K": [0.011, 0.11, 1.1, 10], "900 K": [0.0093, 0.093, 0.93, 8.8]}, "c": {"300 K": [0.0048, 0.048, 0.47, 3.8], "600 K": [0.0034, 0.034, 0.33, 2.9], "900 K": [0.0025, 0.025, 0.25, 2.3]}}, "fermi_level_above_the_conduction_band_bottom_eV": {"300 K": [-0.13, -0.08, -0.01, 0.07], "600 K": [-0.34, -0.22, -0.1, 0.04], "900 K": [-0.56, -0.38, -0.2, -0.01]}, "conductivity_mass_in_electron_masses": {"300 K": [2.7, 2.7, 2.7, 3.0], "600 K": [3.3, 3.3, 3.3, 3.6], "900 K": [4.0, 4.0, 4.0, 4.3]}, "seebeck_mass_in_electron_masses": {"300 K": [4.3, 4.3, 4.4, 4.7], "600 K": [4.3, 4.3, 4.3, 4.2], "900 K": [3.8, 3.8, 3.7, 3.6]}, "highest_power_factor_over_relaxation_time_1e10_W_per_m_K2_s": {"300 K": 14, "600 K": 27, "900 K": 30}, "doping_at_that_power_factor_per_cm3": {"300 K": 8e+20, "600 K": 1e+21, "900 K": 1e+21}, "seebeck_coefficient_at_that_power_factor_microvolt_per_K": {"300 K": -136, "600 K": -185, "900 K": -212}, "gap_of_these_bands_eV": 3.38}, "ground_state": {"method": "r²SCAN", "program": "dft", "energy_above_hull_meV_per_atom": 0, "magnetic_order": "none"}, "notes_on_the_results": {"notes": ["The bands are r²SCAN's, corrected by a fit to HSE06's own levels at 43 k-points. Near the edges the fit misses a point that is left out of it by about 4 meV, on average.", "The bands have a gap of 3.38 eV, against a gap of 2.07 eV in r²SCAN with spin–orbit coupling.", "Within 0.3 eV of their bottom, the conduction bands have minima at a point near k = (0.67, −0.33, 0.21) (2 valleys). Here k is in the reciprocal axes of the conventional cell. Valleys with a barrier of under 15 meV between them count as one.", "The highest power factor is sought among the dopings of 10¹⁷ to 10²¹ per cm³ that give the coefficient the carriers' own sign, and leave the Fermi level within 0.5 eV of the gap. At 600 and 900 K it is still rising at one of those limits."]}, "run_times": {"this_property": ["r²SCAN+SOC single point with band energies, 2 runs (9 atoms, 81 k-points): 7 s (bands at 50 k-points) and 18 s (bands at 44 k-points) on 16 vCPUs.", "r²SCAN+SOC single point with band energies, 2 runs (9 atoms, 81 k-points): 16 s (bands at 4 k-points) and 26 s (bands at 13 k-points) on 4 vCPUs (Intel Xeon).", "Gaussian-process model of a hybrid's correction to the bands, 3 runs: 1 s each on 4 vCPUs (AMD EPYC), summing to 3 s.", "HSE06+SOC single point with band energies, 2 runs (9 atoms, 4×4×4 k-mesh, light settings): 81 s (bands at 12 k-points) and 2.9 min (bands at 18 k-points) on 16 vCPUs.", "BoltzTraP2, band interpolation and Boltzmann transport (9 atoms, 14 bands, 62 irreducible k-points): 10 s on 4 vCPUs (AMD EPYC).", "BoltzTraP2, band interpolation and search for valleys (9 atoms, 14 bands, 62 irreducible k-points): 2 s on 4 vCPUs (AMD EPYC).", "Together these used 78 vCPU-minutes."]}}